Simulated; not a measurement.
{"formula": "Rb3NaPb2F9", "space_group": "P-3m1", "property": "relaxed structure and formation energy", "method": {"name": "r²SCAN", "program": "dft", "known_error": "On oxides and halides in our tests, it missed measured formation enthalpies by 0.07 eV per atom and volumes by 1% on average. Its competing phases and elements may have used any of our builds. Put on one zero, their energies agreed within 0.13 meV per atom in nine of ten, but about one magnetic run in fifty ended in another state."}, "notes": ["A learned potential took the relaxation's first steps, and DFT finished it. No distortion of lower symmetry was looked for, except any that an order of spins or orbitals brings, so the crystal may be unstable against one.", "The values with spin–orbit coupling rest on a further run, with no atom moved. All the others leave it out. In our tests on four compounds of Pb, formation energies lay 0.12 eV per atom below measured enthalpies on average without the coupling, and 0.03 below with it.", "The hull is built from a list of measured and predicted phases of these elements, in the same method. Most of those were relaxed by a learned potential and then loosely by DFT, which in a few left the potential's cell as it was.", "Without spin–orbit coupling, which lowers free atoms of Tl, Pb, Bi and Po, the cohesive energy is too high.", "The states at the Fermi level are averaged over about 0.1 eV.", "A label such as Rb1 counts that element's sites, in the structure's order.", "The formation energy is relative to bcc Rb, bcc Na, fcc Pb and F₂ molecules.", "Our list of phases has no other structure of this formula, so none was compared."], "caution": "Some of these results are doubtful; see the notes after them.", "values": {"formation_energy_eV_per_atom": -2.673, "energy_above_hull_meV_per_atom": 60, "cohesive_energy_eV_per_atom": 3.8, "band_gap_eV": 0.0, "states_at_fermi_level_per_eV_per_atom": 0.23, "unenhanced_sommerfeld_coefficient_mJ_per_K2_per_mol_of_atoms": 0.53, "density_g_per_cm3": 5.0, "volume_Å3_per_atom": 19.15, "magnetic_order": "none", "formation_energy_with_spin_orbit_eV_per_atom": -2.628, "band_gap_with_spin_orbit_eV": 0.0, "states_at_fermi_level_with_spin_orbit_per_eV_per_atom": 0.22, "dimensions_of_bonding": 3, "is_polar": false, "nearest_neighbours_Å": {"Na–F": 2.26, "Pb–F": 2.26, "Rb–F": 3.04}, "neighbours": {"Rb1": "12 F (6 at 3.21 and 6 at 3.32 Å) [RbF₁₂ cuboctahedron]", "Rb2": "12 F (3 at 3.04, 6 at 3.22 and 3 at 3.42 Å) [RbF₁₂ cuboctahedron]", "Na": "6 F at 2.26 Å [NaF₆ octahedron]", "Pb": "6 F (3 at 2.26 and 3 at 2.35 Å) [PbF₆ octahedron]", "F1": "2 Pb at 2.35 Å (180° apart) and 4 Rb (2 at 3.21 and 2 at 3.42 Å)", "F2": "1 Pb at 2.26 Å, 1 Na at 2.26 Å and 4 Rb (1 at 3.04, 2 at 3.22 and 1 at 3.32 Å)"}, "shortest_distances_of_other_pairs_Å": {"Rb–Pb": 3.73, "Rb–Na": 3.88}, "lowest_mixture_of_other_formulas": [{"formula": "Rb2PbF5", "space_group": "Pmc2_1", "share_of_atoms": 0.533, "formation_energy_eV_per_atom": -2.694, "structure_is_by_analogy": true}, {"formula": "RbPbF3", "space_group": "Pnma", "share_of_atoms": 0.333, "formation_energy_eV_per_atom": -2.706, "structure_is_by_analogy": true}, {"formula": "NaF", "space_group": "Fm-3m", "share_of_atoms": 0.133, "formation_energy_eV_per_atom": -2.951, "structure_is_from": "the Materials Project"}], "energy_above_that_mixture_meV_per_atom": 60}, "structure": {"cell": {"a": 6.425, "c": 8.034}, "sites": [["Rb", "1a", 0, 0, 0], ["Rb", "2d", "1/3", "2/3", 0.3573], ["Na", "1b", 0, 0, 0.5], ["Pb", "2d", "1/3", "2/3", 0.8213], ["F", "3e", 0.5, 0, 0], ["F", "6i", 0.168, 0.832, 0.659]], "relaxed_in": "r²SCAN", "before_relaxation": {"source": "a calculated one from the Alexandria database", "space_group": "P-3m1", "cell": {"a": 6.552, "c": 8.156}, "sites": [["Rb", "1a", 0, 0, 0], ["Rb", "2d", "1/3", "2/3", 0.3588], ["Na", "1b", 0, 0, 0.5], ["Pb", "2d", "1/3", "2/3", 0.8234], ["F", "3e", 0.5, 0, 0], ["F", "6i", 0.169, 0.831, 0.6611]]}}, "notes_on_the_results": {"notes": ["Through its 6 F, Na shares corners with 6 Pb. Through its 6 F, Pb shares corners with 3 Na and 3 Pb (Pb–F–Pb 180°). That count leaves out Rb.", "No moments survive from a start with parallel spins.", "Its Fermi level lies about 0.5 eV below a gap of about 4.4 eV, with 1 hole between them for every 15 atoms.", "In our runs, under 1% of the halogen-rich crystals that began from a measured structure were metals without moments. So the real crystal may distort, split its valences or take moments, and have a gap, though HSE06 seldom opened one in such a metal's own structure."]}, "run_times": {"relaxation_and_ground_state": ["The learned potential PET-MAD, first guess at the structure, which DFT may not use (15 atoms): 19 s on 4 vCPUs (AMD EPYC).", "r²SCAN single point, 3 runs (15 atoms): from 7 s (36 k-points, spin-polarised) to 16 s (100 k-points, light settings) on 4 vCPUs, summing to 31 s.", "r²SCAN single point (15 atoms, 384 k-points): 11 s on 16 vCPUs (Intel Xeon).", "r²SCAN relaxation (15 atoms, 144 k-points, 5 steps): 10 s on 16 vCPUs (Intel Xeon).", "r²SCAN single point with band energies (15 atoms, 144 k-points, bands at 104 k-points): 12 s on 16 vCPUs (Intel Xeon).", "r²SCAN single point with density of states (15 atoms, 100 k-points, 800-point k-mesh for the density of states): 12 s on 16 vCPUs (Intel Xeon).", "r²SCAN+SOC single point with density of states (15 atoms, 100 k-points, 800-point k-mesh for the density of states): 30 s on 16 vCPUs (Intel Xeon).", "Together these used 23 vCPU-minutes."]}}